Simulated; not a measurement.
{"material": "amorphous Si₅₆Al₃₆Mg₈ oxide", "family": "silicate glasses and oxynitrides", "design": {"base": "Si", "second": "Al", "second_percent": 36, "third": "Mg", "third_percent": 8, "fourth": null, "fourth_percent": 0, "nitrogen": 0}, "nominal_atomic_percent": {"Al": 13.14, "Mg": 2.92, "O": 63.5, "Si": 20.44}, "method": "One cell of this glass, which learned potentials quenched from the melt and DFT then relaxed. One cell's values scatter about the glass's. Springs kept the hot anions from pairing. So fast a quench leaves more disorder than a real glass has, and the composition may really crystallise or unmix. VASP then calculated the cells in r²SCAN+rVV10 at one k-point, without spin. A cell counts as relaxed if no force is over 0.15 eV/Å. A learned potential proposes how the ions follow a strain or a field, and directions in which it slides are pinned. That can leave one cell's modulus a fifth too high. The moduli are Voigt's averages, an upper bound. Neighbours are counted within 1.32 times the cation's usual distance to its three nearest anions, and their means are over the cations. The mean bond length averages each kind of bond's median. The formation energy is from the elements' crystals and molecules, whose runs had their own cutoff and k-meshes, with no correction. The electrons' responses are plain r²SCAN's. The spectrum is of independent electrons on a finer mesh, with the empty bands raised by HSE06's shift. Tauc's line is fitted where α is 30,000 to 200,000 per cm, and no gap is given where it ends well below the cells' lowest transitions. The index is at 633 nm, from ε∞ in a finite field, with that spectrum's dispersion.", "check_against_measurements": {"summary": "Against measurements on dense films and bulk glasses of oxides and oxynitrides, this method's mean error, and its root-mean-square error in a change, were: density 1% low and 5% (45 cases); Young's modulus 18% low and 21% (29 cases); index 1% high and 3% (34 cases); dielectric constant κ 3% low and 37% (76 cases); Tauc gap 13% low and 23% (31 cases, and 1 with no value). Over amorphous materials of all sorts, they were 1% high and 2% for 50 bond lengths, and 1% high and 13% for 53 coordination numbers. No formation energy or thermal conductivity was compared.", "properties": {"density": {"bar": "met", "least_change_taken_as_resolved": "12%"}, "Young's modulus": {"bar": "missed, with an error in a change of 21% (23% among films), against a bar of 11% and 64% for predicting no change", "least_change_taken_as_resolved": "26%"}, "refractive index": {"bar": "missed, with an error in a change of 4.1% among films, against a bar of 3.5% and 19% for predicting no change", "least_change_taken_as_resolved": "7%"}, "dielectric constant κ": {"bar": "missed, with an error in a change of 37% (45% among films), against a bar of 15% and 90% for predicting no change", "least_change_taken_as_resolved": "57%"}, "Tauc gap": {"bar": "missed, with an error in a change of 23%, against a bar of 9% and 39% for predicting no change", "least_change_taken_as_resolved": "26%"}, "mean bond length": {"bar": "missed, with an error in a change of 2.7% among films, against a bar of 2% and 22% for predicting no change", "least_change_taken_as_resolved": "4%"}, "mean coordination number": {"bar": "missed, with an error in a change of 13% (15% among films), against a bar of 10% and 69% for predicting no change", "least_change_taken_as_resolved": "17%"}}}, "atoms_in_the_cell": {"Al": 14, "Mg": 3, "O": 66, "Si": 21}, "density_g_per_cm3": 2.601, "youngs_modulus_gpa": 92.243, "mean_coordination": 4.211, "mean_bond_length_angstrom": 1.729, "formation_energy_ev_per_atom": -3.027, "bulk_modulus_gpa": 56.015, "shear_modulus_gpa": 37.634, "failures": [], "structure_from_the_learned_potential": {"cubic_cell_side_angstrom": 11.046, "positions_angstrom": {"Al": [[5.789, 5.716, 3.709], [2.656, 3.01, 8.032], [8.193, 7.65, 4.179], [4.616, 3.632, 9.381], [0.069, 8.519, 3.671], [10.924, 0.73, 4.862], [9.729, 2.316, 10.705], [1.62, 3.423, 10.986], [10.82, 5.065, 9.342], [3.515, 8.764, 8.184], [3.051, 4.7, 2.861], [6.004, 3.857, 1.393], [5.006, 2.948, 4.33], [5.551, 1.406, 2.265]], "Mg": [[4.089, 5.005, 6.062], [0.85, 2.252, 2.38], [0.627, 8.059, 7.473]], "O": [[11.043, 4.743, 5.302], [1.266, 3.632, 7.291], [8.698, 3.607, 5.532], [1.349, 10.093, 0.077], [8.621, 8.841, 5.788], [6.887, 6.948, 3.007], [4.829, 5.012, 2.365], [4.034, 4.096, 7.763], [2.926, 3.157, 9.792], [6.183, 4.42, 4.937], [1.52, 0.732, 3.632], [1.406, 1.678, 0.504], [7.31, 4.841, 7.338], [3.93, 6.245, 9.858], [6.539, 0.083, 9.885], [10.15, 9.108, 7.897], [2.049, 3.843, 1.666], [1.288, 0.712, 9.059], [0.157, 5.925, 7.757], [2.286, 7.656, 0.33], [5.476, 9.006, 4.54], [3.578, 3.985, 4.42], [5.709, 6.892, 0.656], [0.548, 7.604, 5.103], [2.138, 6.095, 3.391], [5.152, 2.107, 5.832], [5.357, 4.453, 10.793], [4.486, 8.069, 6.927], [2.238, 9.805, 7.506], [6.56, 6.249, 9.318], [9.459, 4.559, 3.284], [5.68, 2.351, 9.086], [9.751, 7.517, 3.018], [9.909, 3.016, 1.296], [3.981, 1.669, 3.156], [7.601, 4.508, 1.364], [8.162, 7.836, 0.92], [1.225, 8.807, 2.457], [11.039, 3.424, 10.029], [5.825, 9.042, 1.828], [10.514, 10.039, 4.24], [4.804, 9.297, 9.224], [2.951, 8.192, 4.828], [7.987, 6.204, 5.136], [10.749, 2.395, 4.118], [8.048, 9.35, 3.578], [8.391, 7.175, 7.742], [3.052, 1.351, 7.408], [5.876, 2.008, 0.636], [5.33, 10.992, 7.371], [10.26, 0.664, 10.68], [0.682, 0.638, 6.403], [2.198, 5.888, 6.074], [9.857, 5.717, 1.036], [9.061, 0.569, 5.218], [7.375, 9.524, 8.063], [8.073, 2.309, 10.24], [10.725, 8.097, 0.519], [4.84, 6.509, 4.939], [1.354, 5.484, 10.175], [3.76, 10.207, 2.891], [6.113, 2.9, 2.932], [9.089, 5.247, 9.356], [6.206, 0.132, 3.149], [2.187, 7.65, 8.732], [3.581, 0.095, 5.281]], "Si": [[1.682, 0.264, 7.558], [8.889, 10.13, 4.708], [9.625, 7.283, 1.356], [5.429, 6.058, 10.407], [8.672, 8.735, 7.486], [6.695, 7.744, 1.562], [1.164, 8.701, 0.873], [1.975, 6.903, 4.743], [9.155, 4.39, 1.713], [3.092, 0.392, 3.742], [0.866, 5.016, 6.615], [5.349, 9.838, 3.143], [4.404, 0.869, 6.457], [2.39, 6.734, 10.061], [6.017, 10.201, 8.65], [7.595, 4.77, 5.754], [9.988, 3.754, 4.565], [7.898, 5.854, 8.48], [4.47, 8.041, 5.351], [6.62, 1.669, 10.182], [0.795, 0.478, 10.608]]}}, "structure_relaxed_by_dft": {"cubic_cell_side_angstrom": 11.021, "positions_angstrom": {"Al": [[5.777, 5.696, 3.693], [2.638, 2.995, 8.02], [8.181, 7.628, 4.171], [4.604, 3.624, 9.352], [0.073, 8.505, 3.671], [10.899, 0.735, 4.834], [9.708, 2.304, 10.676], [1.613, 3.42, 10.965], [10.796, 5.044, 9.323], [3.502, 8.737, 8.174], [3.043, 4.69, 2.854], [5.988, 3.853, 1.38], [5.0, 2.936, 4.32], [5.532, 1.403, 2.246]], "Mg": [[4.093, 4.995, 6.055], [0.844, 2.25, 2.371], [0.625, 8.046, 7.444]], "O": [[11.014, 4.75, 5.285], [1.246, 3.614, 7.281], [8.682, 3.59, 5.532], [1.373, 10.067, 0.07], [8.597, 8.829, 5.773], [6.877, 6.924, 2.999], [4.81, 5.003, 2.348], [4.011, 4.082, 7.741], [2.922, 3.147, 9.778], [6.167, 4.405, 4.928], [1.504, 0.72, 3.616], [1.406, 1.673, 0.509], [7.287, 4.829, 7.332], [3.917, 6.219, 9.826], [6.52, 0.079, 9.865], [10.135, 9.106, 7.879], [2.039, 3.842, 1.662], [1.286, 0.723, 9.033], [0.153, 5.915, 7.748], [2.302, 7.632, 0.342], [5.469, 8.99, 4.54], [3.576, 3.98, 4.411], [5.686, 6.888, 0.654], [0.543, 7.593, 5.109], [2.127, 6.082, 3.385], [5.149, 2.087, 5.814], [5.353, 4.445, 10.76], [4.479, 8.036, 6.925], [2.23, 9.778, 7.486], [6.547, 6.259, 9.293], [9.421, 4.56, 3.278], [5.668, 2.347, 9.041], [9.735, 7.501, 3.011], [9.887, 3.004, 1.294], [3.966, 1.667, 3.148], [7.579, 4.518, 1.356], [8.153, 7.81, 0.904], [1.24, 8.8, 2.468], [11.016, 3.404, 10.002], [5.832, 9.032, 1.826], [10.49, 10.019, 4.238], [4.785, 9.256, 9.229], [2.942, 8.18, 4.831], [7.976, 6.187, 5.132], [10.732, 2.401, 4.102], [8.024, 9.326, 3.558], [8.39, 7.156, 7.715], [3.037, 1.348, 7.381], [5.85, 2.009, 0.621], [5.293, 10.94, 7.361], [10.238, 0.65, 10.662], [0.666, 0.64, 6.38], [2.199, 5.871, 6.069], [9.858, 5.701, 1.029], [9.025, 0.591, 5.179], [7.349, 9.489, 8.045], [8.054, 2.308, 10.217], [10.719, 8.089, 0.52], [4.828, 6.494, 4.918], [1.348, 5.463, 10.16], [3.758, 10.178, 2.874], [6.1, 2.896, 2.917], [9.067, 5.237, 9.353], [6.193, 0.149, 3.16], [2.169, 7.633, 8.716], [3.564, 0.081, 5.267]], "Si": [[1.667, 0.26, 7.532], [8.857, 10.118, 4.688], [9.619, 7.267, 1.35], [5.417, 6.053, 10.38], [8.657, 8.72, 7.468], [6.688, 7.725, 1.557], [1.187, 8.686, 0.883], [1.969, 6.887, 4.74], [9.133, 4.383, 1.704], [3.079, 0.382, 3.726], [0.86, 5.005, 6.604], [5.35, 9.82, 3.141], [4.389, 0.857, 6.442], [2.382, 6.715, 10.04], [5.996, 10.16, 8.642], [7.575, 4.755, 5.748], [9.961, 3.754, 4.555], [7.884, 5.846, 8.464], [4.464, 8.021, 5.347], [6.602, 1.667, 10.146], [0.8, 0.474, 10.583]]}}, "run_times": ["melt and quench on the learned potential PET-MAD-S 1.6 (with VASP's single points, to correct its pressure), 6 runs (96 to 104 atoms): 3,668 to 3,880 s each on 4 vCPUs (Intel Xeon).", "r²SCAN+rVV10 relaxation in VASP, 6 runs (96 to 104 atoms): 260 to 604 s each on 16 vCPUs (AMD EPYC).", "r²SCAN response to a field in VASP, 4 runs (96 to 104 atoms): 1,061 to 1,315 s each on 16 vCPUs (AMD EPYC, Intel Xeon).", "r²SCAN+rVV10 force constants in VASP, 4 runs (96 to 104 atoms): 426 to 529 s each on 16 vCPUs (AMD EPYC, Intel Xeon).", "r²SCAN+rVV10 elastic constants in VASP, 6 runs (96 to 104 atoms): 527 to 1,003 s each on 16 vCPUs (AMD EPYC, Intel Xeon).", "HSE06 levels in VASP, 4 runs (96 to 104 atoms): 167 to 301 s each on 16 vCPUs (AMD EPYC, Intel Xeon).", "r²SCAN optical spectrum in VASP, 4 runs (96 to 104 atoms): 293 to 701 s each on 16 vCPUs (AMD EPYC, Intel Xeon)."]}